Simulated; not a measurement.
{"formula": "CdS", "space_group": "P6_3mc", "property": "a dopant's or impurity's charge states, levels and formation energy", "of": {"defect": "C on Cd's site"}, "series": ["Guests on Cd's site in CdS (P6_3mc)", "C on Cd's site in different crystals"], "results": {"r²SCAN+rVV10": {"method": {"name": "r²SCAN+rVV10 supercell at one k-point, searched from several starting structures in PBEsol, corrected for its size, and set against HSE06's band edges, with the energies of the states that are stable or nearly so from a larger supercell of 96 atoms", "program": "VASP 6.6.1 for the supercells and the alignment of the band edges, and our DFT code for the host's permittivities, gap in HSE06 and competing phases, with our own scripts for the search, the relaxations and the size correction", "known_error": "As it's run here, against 16 measured levels of s and p elements on a site (12 in Si or Ge), this method was 0.09 eV off on average, or 7% of the gap (34% at worst), where guessing mid-gap is 31% off. That passed our mark. It gave no value for 2 more. The tests of the method as it's run here weren't blind: the calculation, and our rules for which values count, were refined after results on those cases had been seen, though nothing was fitted to them. Formation energies were checked only for 8 interstitial 3d metals in Si, and were 0.43 eV (16%) from measured ones on average, and mostly too low.", "formation_energies": "They are VASP's, all raised by 0.14 eV, which is our DFT code's difference from it on single points at a charge of +1, each with its own elements. That is because VASP's PAW files here are lighter."}, "values": {"host_band_gap_in_HSE06_eV": 2.23, "stable_charges": [2, 1, 0], "further_charges_may_be_stable": true, "transition_levels": [{"charges": "+2/+1", "above_valence_band_eV": 0.94, "below_conduction_band_eV": 1.29}, {"charges": "+1/0", "above_valence_band_eV": 2.0, "below_conduction_band_eV": 0.23}], "formation_energy_with_fermi_level_at_valence_band_top_eV": {"+2": 1.97, "+1": 2.91, "0": 4.91}, "formation_energy_with_fermi_level_in_mid_gap_eV": 4.02, "growth_for_these_energies": {"favours_the_defect": "most", "chemical_potentials_from_elements_at_0_K_eV": {"C": 0.0, "Cd": -1.57}, "in_equilibrium_with": ["elemental C", "elemental S"]}, "unpaired_electrons": {"+2": 0, "+1": 1, "0": 0}}, "bader_charges": {"method": "Bader's partition of r²SCAN+rVV10's density in our DFT code, on VASP's structures and spins, in units of e. They are usually much smaller than formal charges.", "by_the_cell's_charge": {"+2": {"guest": -0.41, "atom_that_it_replaces": 0.94, "nearest_neighbours": [{"element": "S", "count": 3, "mean_charge": -0.21, "in_the_perfect_crystal": -0.94}]}, "+1": {"guest": -0.34, "atom_that_it_replaces": 0.94, "nearest_neighbours": [{"element": "S", "count": 3, "mean_charge": -0.37, "in_the_perfect_crystal": -0.94}]}, "0": {"guest": -0.4, "atom_that_it_replaces": 0.94, "nearest_neighbours": [{"element": "S", "count": 3, "mean_charge": -0.41, "in_the_perfect_crystal": -0.94}]}}}, "second_code": {"method": "Our DFT code repeated the stable states in r²SCAN+rVV10 as single points on VASP's structures and spins, with its own PAW files and its own energies of the elements. It then searched each for a lower electronic state, with the spin free and the atoms held. The structures, the band edges, any change in a larger supercell and any hydrogen-like estimate are taken from the first calculation, so those aren't checked.", "levels_above_valence_band": {"(+2/+1)": {"VASP_eV": 0.94, "dft_eV": 0.98, "difference_as_percent_of_the_gap": 1.8}, "(+1/0)": {"VASP_eV": 2.0, "dft_eV": 2.02, "difference_as_percent_of_the_gap": 1.0}}, "formation_energy_from_the_elements_in_mid_gap": {"VASP_eV": 5.45, "dft_eV": 5.59, "difference_as_percent": 2.7}, "search_by_charge": {"+2": "It found no state more than 0.05 eV lower.", "+1": "It found no state more than 0.05 eV lower.", "0": "It found no state more than 0.05 eV lower."}}, "g0w0": {"method": "Our DFT code ran G₀W₀ from r²SCAN, without spin–orbit coupling, on the host's own cell, with a k-mesh of 4×4×3, and on the defect's closed shells, with the supercell's 48 sites and one k-point. A closed shell's quasiparticle gives the level with the atoms held, and our own code corrects that for the cell's size, taking its charge as a point. VASP's energy of the relaxation that follows is added where an electron leaves, and subtracted where one arrives. A level that takes several electrons at once is the mean of its steps. These levels weren't converged in the cell's size or checked against measurements, and a d or f level can depend strongly on the functional from which G₀W₀ starts.", "host's_gap_eV": 2.5, "levels": {"(+2/+1)": {"r²SCAN+rVV10's_level_as_percent_of_HSE06's_gap": 42, "G₀W₀'s_level_above_its_valence_band_eV": 1.27, "as_percent_of_its_gap": 51, "steps": [{"from_charge": 2, "to_charge": 1, "G₀W₀'s_level_with_the_atoms_held_eV": 1.85, "r²SCAN+rVV10's_relaxation_energy_eV": 0.45, "change_in_a_larger_supercell_eV": -0.13}]}, "(+1/0)": {"r²SCAN+rVV10's_level_as_percent_of_HSE06's_gap": 90, "G₀W₀'s_level_above_its_valence_band_eV": 2.37, "as_percent_of_its_gap": 95, "steps": [{"from_charge": 0, "to_charge": 1, "G₀W₀'s_level_with_the_atoms_held_eV": 2.05, "r²SCAN+rVV10's_relaxation_energy_eV": 0.24, "change_in_a_larger_supercell_eV": 0.07}]}}}}, "HSE06": {"method": {"name": "HSE06 supercell at one k-point, with the atoms relaxed from where r²SCAN+rVV10 left them after a search in PBEsol, and corrected for its size, with r²SCAN+rVV10's changes of energy in a larger supercell of 96 atoms", "program": "Our DFT code, after the semilocal runs in VASP 6.6.1, with our own scripts for the search, the relaxations and the size correction", "known_error": "As it's run here, against 18 measured levels of s and p elements on a site (13 in Si or Ge), this method was 0.08 eV off on average, or 9% of the gap (36% at worst), and mostly too high, where guessing mid-gap is 32% off. That passed our mark. The tests of the method as it's run here weren't blind: the calculation, and our rules for which values count, were refined after results on those cases had been seen, though nothing was fitted to them."}, "values": {"host_band_gap_eV": 2.23, "stable_charges": [2, 1, 0], "further_charges_may_be_stable": true, "transition_levels": [{"charges": "+2/+1", "above_valence_band_eV": 1.07, "below_conduction_band_eV": 1.16}, {"charges": "+1/0", "above_valence_band_eV": 2.22, "below_conduction_band_eV": 0.01}], "capture_of_a_carrier": {"charge_before": 2, "captures": "electron", "zero_phonon_line_eV": 1.16, "relaxation_energy_eV": 0.46, "mean_phonon_energy_meV": 30, "huang_rhys_factor": 15.5, "classical_barrier_to_nonradiative_capture_eV": 0.27, "emission_peak_if_radiative_eV": 0.7, "emission_width_at_300_K_eV": 0.38}}}, "DD-RSH-CAM": {"method": {"name": "DD-RSH-CAM supercell at one k-point, with the atoms relaxed from where r²SCAN+rVV10 left them after a search in PBEsol, and corrected for its size, with r²SCAN+rVV10's changes of energy in a larger supercell of 96 atoms", "program": "Our DFT code, after the semilocal runs in VASP 6.6.1, with our own scripts for the search, the relaxations and the size correction", "known_error": "As it's run here, against 16 measured levels of s and p elements on a site (13 in Si or Ge), this method was 0.10 eV off on average, or 10% of the gap (42% at worst), and mostly too high, where guessing mid-gap is 31% off. That passed our mark. It gave no value for 2 more. The tests of the method as it's run here weren't blind: the calculation, and our rules for which values count, were refined after results on those cases had been seen, though nothing was fitted to them."}, "values": {"host_band_gap_eV": 2.81, "stable_charges": [2, 1, 0], "further_charges_may_be_stable": true, "transition_levels": [{"charges": "+2/+1", "above_valence_band_eV": 1.38, "below_conduction_band_eV": 1.43}, {"charges": "+1/0", "above_valence_band_eV": 2.66, "below_conduction_band_eV": 0.15}]}}}, "formation_energy_from_the_elements_in_mid_gap": {"about": "The guest comes from its element at 0 K, and any atom that it replaces returns to its own, so no compound limits their chemical potentials. The Fermi level is in the middle of HSE06's gap, and each method has its own lowest charge there. The elements have r²SCAN's structures and magnetic orders in each method, but for weak moments and moves worth under 0.05 eV, and any change that r²SCAN found in a larger supercell is added in each. Unless it's noted otherwise, the r²SCAN and rev-vdW-DF2 values are VASP's, shifted by our DFT code's difference from it on single points in r²SCAN. The HSE06 value comes from the same code and supercells as its levels, with no dispersion forces. The rev-vdW-DF2 value comes from single points in VASP on r²SCAN's structures and spins, at each charge within 0.5 eV of the lowest in r²SCAN. HSE06's and rev-vdW-DF2's formation energies haven't been checked against measurements.", "r²SCAN+rVV10": {"program": "VASP, shifted towards our DFT code", "charge": 1, "energy_eV": 5.59}, "HSE06": {"program": "our DFT code", "charge": 1, "energy_eV": 5.5, "by_charge_with_fermi_level_at_valence_band_top_eV": {"+2": 3.32, "+1": 4.39, "0": 6.61}}, "rev-vdW-DF2": {"program": "VASP, shifted towards our DFT code", "charge": 1, "energy_eV": 5.09}, "agreement": {"on_the_sign": "they agree", "spread_eV": 0.5, "spread_as_percent_of_the_mean_size": 9}}, "explaining_quantities": {"about": "These are for the first supercell, and the charges that came out stable, except those whose energy is only an estimate. Each functional relaxes from the last one's structure, and stops once it's predicted to gain under 8 meV more (16 in r²SCAN, after its first step), so distances may be a few hundredths of an Å off its own minimum, or still the last one's. One k-point can split bonds that should be equal, by as much as 6% for a soft centre in a narrow gap, and so a splitting of that size doesn't show a real distortion. A guest's move off its site may be false too. Orbitals are Kohn–Sham ones at the supercell's one k-point, which misses the band edges, and count from that functional's own valence-band top with no correction for the cell's charge, so they aren't transition levels. The nearest atoms needn't all be bonded.", "host_band_edges_on_r²SCAN+rVV10's_structure_with_the_mean_potentials_aligned": {"r²SCAN+rVV10": {"valence_band_top_eV": 0.0, "conduction_band_bottom_eV": 1.6}, "HSE06": {"valence_band_top_eV": -0.38, "conduction_band_bottom_eV": 1.85}}, "host_static_permittivity_in_r²SCAN_principal_values": [8.5, 8.5, 9.1], "r²SCAN+rVV10": {"moments_and_shares": "within VASP's atomic spheres", "nearest_atoms_of_the_replaced_atom_Å": {"S": [2.53, 2.53, 2.53, 2.54]}, "by_charge": {"+2": {"nearest_atoms_Å": {"S": [1.72, 1.73, 1.74, 3.3]}, "guest_off_its_site_Å": 0.96, "largest_move_of_a_host_atom_Å": 0.85, "the_cell's_moment_μB": 0, "highest_filled_orbital": {"eV": -0.21, "percent_on_the_guest": 1}, "lowest_empty_orbital": {"eV": 1.45, "percent_on_the_guest": 42}}, "+1": {"nearest_atoms_Å": {"S": [1.76, 1.76, 1.77, 3.27]}, "guest_off_its_site_Å": 0.87, "largest_move_of_a_host_atom_Å": 0.72, "the_cell's_moment_μB": 1, "moment_on_the_guest_μB": 0.38, "highest_filled_orbital": {"eV": 1.0, "percent_on_the_guest": 39}, "lowest_empty_orbital": {"eV": 2.27, "percent_on_the_guest": 3}}, "0": {"nearest_atoms_Å": {"S": [1.76, 1.76, 1.77, 3.37]}, "guest_off_its_site_Å": 0.94, "largest_move_of_a_host_atom_Å": 0.68, "the_cell's_moment_μB": 0, "highest_filled_orbital": {"eV": 1.5, "percent_on_the_guest": 37}, "lowest_empty_orbital": {"eV": 2.33, "percent_on_the_guest": 13}}}}, "HSE06": {"moments_and_shares": "Hirshfeld's and Voronoi's, in our DFT code", "nearest_atoms_of_the_replaced_atom_Å": {"S": [2.53, 2.53, 2.53, 2.54]}, "by_charge": {"+2": {"nearest_atoms_Å": {"S": [1.71, 1.73, 1.74, 3.38]}, "guest_off_its_site_Å": 0.97, "largest_move_of_a_host_atom_Å": 0.86, "the_cell's_moment_μB": 0, "highest_filled_orbital": {"eV": -0.16, "percent_on_the_guest": 1}, "lowest_empty_orbital": {"eV": 2.19, "percent_on_the_guest": 34}}, "+1": {"nearest_atoms_Å": {"S": [1.76, 1.77, 1.77, 3.34]}, "guest_off_its_site_Å": 0.89, "largest_move_of_a_host_atom_Å": 0.73, "the_cell's_moment_μB": 1, "moment_on_the_guest_μB": 0.47, "highest_filled_orbital": {"eV": 1.17, "percent_on_the_guest": 33}, "lowest_empty_orbital": {"eV": 2.95, "percent_on_the_guest": 2}}, "0": {"nearest_atoms_Å": {"S": [1.76, 1.76, 1.77, 3.45]}, "guest_off_its_site_Å": 0.96, "largest_move_of_a_host_atom_Å": 0.68, "the_cell's_moment_μB": 0, "highest_filled_orbital": {"eV": 1.79, "percent_on_the_guest": 34}, "lowest_empty_orbital": {"eV": 3.0, "percent_on_the_guest": 8}}}}, "DD-RSH-CAM": {"moments_and_shares": "Hirshfeld's and Voronoi's, in our DFT code", "nearest_atoms_of_the_replaced_atom_Å": {"S": [2.53, 2.53, 2.53, 2.54]}, "by_charge": {"+2": {"nearest_atoms_Å": {"S": [1.71, 1.72, 1.73, 3.35]}, "guest_off_its_site_Å": 0.95, "largest_move_of_a_host_atom_Å": 0.85, "the_cell's_moment_μB": 0, "highest_filled_orbital": {"eV": -0.15, "percent_on_the_guest": 2}, "lowest_empty_orbital": {"eV": 2.82, "percent_on_the_guest": 34}}, "+1": {"nearest_atoms_Å": {"S": [1.76, 1.76, 1.77, 3.32]}, "guest_off_its_site_Å": 0.88, "largest_move_of_a_host_atom_Å": 0.72, "the_cell's_moment_μB": 1, "moment_on_the_guest_μB": 0.5, "highest_filled_orbital": {"eV": 1.16, "percent_on_the_guest": 32}, "lowest_empty_orbital": {"eV": 3.55, "percent_on_the_guest": 2}}, "0": {"nearest_atoms_Å": {"S": [1.75, 1.75, 1.76, 3.44]}, "guest_off_its_site_Å": 0.97, "largest_move_of_a_host_atom_Å": 0.69, "the_cell's_moment_μB": 0, "highest_filled_orbital": {"eV": 1.95, "percent_on_the_guest": 34}, "lowest_empty_orbital": {"eV": 3.61, "percent_on_the_guest": 8}}}}}, "structure": {"host": {"relaxed_in": "r²SCAN+rVV10", "relaxed_by": "our DFT code", "cell": {"a": 4.144, "c": 6.736}, "sites": [["Cd", "2b", "1/3", "2/3", 0], ["S", "2b", "1/3", "2/3", 0.3768]], "starting_structure": "a measured one from the Crystallography Open Database"}, "defect_in_r²SCAN+rVV10": {"supercell_vectors_Å": [[8.287, 0.0, -6.736], [-4.144, 7.177, -6.736], [4.144, 7.177, 6.736]], "the_16_nearest_atoms_from_the_guest_by_charge_Å": {"+2": [["S", -0.42, -0.24, 1.65], ["S", -0.55, 1.44, -0.79], ["S", 0.94, -1.23, -0.81], ["S", -2.79, -1.53, -0.89], ["Cd", 3.4, -0.32, -0.14], ["Cd", 1.4, 3.22, -0.11], ["Cd", 1.38, -1.64, 3.03], ["Cd", -0.78, 2.05, 3.01], ["Cd", -0.73, 1.8, -3.52], ["Cd", 1.09, -1.49, -3.62], ["S", 3.39, 2.01, -1.01], ["S", 3.41, -0.35, 2.36], ["S", 1.33, 3.23, 2.39], ["Cd", 1.13, -4.2, 0.03], ["S", -1.01, -0.49, -4.43], ["Cd", -3.21, 3.28, -0.16]], "+1": [["S", -0.55, -0.32, 1.64], ["S", -0.5, 1.5, -0.78], ["S", 1.05, -1.19, -0.79], ["S", -2.74, -1.51, -0.95], ["Cd", 3.46, -0.31, -0.21], ["Cd", 1.42, 3.19, -0.18], ["Cd", -0.65, 1.94, 2.96], ["Cd", 1.37, -1.5, 2.99], ["Cd", 1.16, -1.46, -3.5], ["Cd", -0.68, 1.85, -3.47], ["Cd", 1.19, -3.98, -0.04], ["S", 3.49, 2.05, -1.05], ["S", 3.48, -0.31, 2.32], ["S", 1.41, 3.25, 2.34], ["Cd", -2.97, 3.19, -0.21], ["S", -0.9, -0.43, -4.44]], "0": [["S", -1.08, -1.14, -0.8], ["S", 0.57, -0.32, 1.63], ["S", 0.58, 1.43, -0.86], ["S", 2.76, -1.67, -0.99], ["Cd", -1.34, 3.16, -0.44], ["Cd", -3.51, -0.35, -0.24], ["Cd", -1.33, -1.61, 2.93], ["Cd", 0.66, 1.96, 2.97], ["Cd", -1.2, -1.6, -3.49], ["S", -1.38, 3.17, 2.13], ["Cd", 0.74, 1.75, -3.6], ["Cd", 2.82, 2.93, -0.17], ["Cd", -1.17, -3.9, -0.4], ["S", -3.46, 1.98, -1.18], ["S", -3.46, -0.43, 2.28], ["Cd", 2.8, -1.62, 2.7]]}}}, "notes": {"on all the methods": ["Charges from +2 to 0 were calculated, in a supercell of 48 atoms whose images lie 10.7 Å apart. There, at one mean-value k-point, away from Γ, VASP relaxed 51 defect structures with PBEsol, and then, with r²SCAN+rVV10, the best at each charge that the defect held. A relaxation stops, often at its first step in the second functional, once it is predicted to gain under 4 meV more in the first or 8 meV in the second (16 after its first step), and that gain is counted. One that runs out of steps may have up to 50 meV left. The size correction (after Kumagai and Oba) uses a static permittivity of 8.5 to 9.1 by axis. Of the structures in PBEsol, 36 began from random distortions, at charges of +2, +1 and 0. Where PBEsol left other forms near the best there, the lowest few were relaxed in r²SCAN+rVV10 too. That stage, with its finds carried to nearby charges, lowered the first supercell's own state by 0.11 eV at 0. Since the first supercell's size can decide between close structures, two more of them, at a charge of +1, were relaxed in r²SCAN+rVV10 in a larger one too. No clearly lower state came of that.", "No run was made at a negative charge, since the search stops where PBEsol shows no level of the defect's own for more electrons, so such a state isn't ruled out.", "Only the nearest neighbours are listed, so longer bonds may be left out.", "Every value leaves out spin–orbit coupling, which in r²SCAN+rVV10 hardly changes the host's gap.", "The host was relaxed with its symmetry kept. On a coarser k-mesh that both codes took, VASP's gap with the supercell's PAW files differs from our DFT code's in HSE06 by −0.007 eV (−0.3%), and in DD-RSH-CAM by +0.011 eV (+0.4%).", "DD-RSH-CAM's share of exact exchange comes from the electronic permittivity in r²SCAN, and wasn't made self-consistent. Fitted to the screening in the random-phase approximation on r²SCAN's bands, its inverse range is 1.25 Å⁻¹.", "The search can still miss a lower structure. In 91 settled defects of a random sample, twelve further random starting structures at each charge that they held lowered the least energy at some Fermi level by over 0.1 eV in 11, in r²SCAN's first supercell. The median of those falls was 0.4 eV (17% of the gap), and the largest 1.9 eV. Counting unstable charges too, 27 of 424 states fell by over 0.1 eV. This record's values include no such further random structures.", "At a charge of 0, the stage with random starts replaced the search's earlier state, for a gain of under 0.5 eV. That earlier state didn't go on to any larger supercell or hybrid, where it could be the lower. ", "To scale any error here, 0.1 eV is 4.5% of this crystal's gap in HSE06. The tests and other runs of ours that the methods' notes cite mostly used earlier builds of the programs."], "on r²SCAN+rVV10": ["Aligned by the mean electrostatic potential, HSE06's valence-band top lies 0.38 eV below r²SCAN+rVV10's, and its conduction-band bottom 0.25 eV above r²SCAN+rVV10's, whose gap is 1.60 eV with the supercell's settings. Unless it is said below, a deep level stays put while those edges move, so its depth changes by that edge's shift.", "With r²SCAN+rVV10, VASP also relaxed the states that are stable or nearly so in a larger supercell, of 96 atoms whose images lie 13.5 Å apart, and corrected them likewise. That changed their energies by +0.03 eV at +2, −0.10 eV at +1 and −0.03 eV at 0. The results include those changes, while the structures and the relaxation that follows a capture are the first cell's. Any other charge takes the change of the nearest one that was repeated. Counting from the valence-band top, the first cell alone gave (+2/+1) at 1.07 eV; (+1/0) at 1.93 eV. A still larger cell might move (+2/+1) by up to as much again, either way.", "At a charge of +2, it has 3 S at 1.72 to 1.74 Å, where Cd had 4 S at 2.53 Å (of which 1 S is now 3.30 Å away), and lies 1.0 Å off the site, and 2 S atoms have moved 0.7 to 0.8 Å towards the defect's site. At a charge of +1, with one unpaired electron and 73% of the atoms' spin on one C, it has 3 S at 1.77 Å, where Cd had 4 S at 2.53 Å (of which 1 S is now 3.27 Å away), and lies 0.9 Å off the site, and 3 S atoms have moved 0.5 to 0.7 Å towards the defect's site. At a charge of 0, it has 3 S at 1.76 Å, where Cd had 4 S at 2.53 Å (of which 1 S is now 3.37 Å away), and lies 0.9 Å off the site.", "The atoms then move, by 5.1 amu^½ Å in mass-weighted distance, and give 0.45 eV to phonons, so the emission peaks at 0.84 eV. Of that relaxation, 0.09 eV is the correction for the cell's size, mostly for the ions' polarisation beyond it. The motion and its forces are only those within the cell. By the forces that set off that motion, the phonons' mean energy is 28 meV, and so the Huang–Rhys factor is 16. That makes the band 0.26 eV wide at half its height in the cold, and 0.37 eV at 300 K. The two states' parabolas cross 0.40 eV up, which is the classical barrier to capture without light. Any error in HSE06's gap passes into these energies. Stiff modes rule the phonons' mean energy, so the Huang–Rhys factor is a lower bound. In our tests of an earlier version of this method in GaN, emission peaks were 0.15 to 0.9 eV too low, or 4 to 26% of its gap.", "The chemical potentials rest on energies at 0 K in r²SCAN+rVV10, by our DFT code, of the elements, the host and any competing phases, each relaxed within its symmetry and searched for lower magnetic states in small cells. Those phases were picked from lists of known and predicted crystals by earlier calculations and learned potentials' estimates, so one may have been missed. Unmeasured cells that seem to be only the host with a little of the guest weren't counted."], "on HSE06": ["Our DFT code then relaxed the perfect cell and three of the defect's structures in HSE06, on the same lattice but without dispersion forces. The perfect cell's atoms hardly moved. The valence-band top and the gap of 2.23 eV are HSE06's by our DFT code for the crystal's own cell, whose atoms were relaxed likewise, but on a k-mesh and with its symmetry kept. That hardly changed the gap.", "At each structure's end our DFT code searched for a lower electronic state, with the net spin free. The atoms were held in that search, so it can miss a state that is lower only once they have moved. For the states that count it found none more than 0.03 eV lower.", "With r²SCAN+rVV10, VASP also relaxed the states that are stable or nearly so in a larger supercell, of 96 atoms whose images lie 13.5 Å apart, and corrected them likewise. That changed their energies by +0.03 eV at +2, −0.10 eV at +1 and −0.03 eV at 0. HSE06 wasn't run in that cell, and its energies at those charges are given the same changes. A still larger cell might move a level by up to as much again, either way. Any other charge takes the change of the nearest one that was repeated.", "As the Fermi level rises through the gap, the defect's charge goes from +2 to +1, then 0. (+2/+1) lies 1.07 eV above the valence-band top and 1.16 eV below the conduction-band bottom. (+1/0) lies 2.22 eV above the valence-band top and 0.01 eV below the conduction-band bottom. No negative state was found to be stable in the gap.", "Counting from the valence-band top, the study from r²SCAN+rVV10's energies, in the same gap, has (+2/+1) at 0.94 eV; (+1/0) at 2.00 eV.", "At a charge of +2, it has 3 S at 1.71 to 1.74 Å, where Cd had 4 S at 2.53 Å (of which 1 S is now 3.38 Å away), and lies 1.0 Å off the site, and 2 S atoms have moved 0.7 to 0.9 Å towards the defect's site. At a charge of +1, with one unpaired electron and 47% of the atoms' spin on one C, it has 3 S at 1.77 Å, where Cd had 4 S at 2.53 Å (of which 1 S is now 3.34 Å away), and lies 0.9 Å off the site, and 2 S atoms have moved 0.6 to 0.7 Å towards the defect's site. At a charge of 0, it has 3 S at 1.76 Å, where Cd had 4 S at 2.53 Å (of which 1 S is now 3.45 Å away), and lies 1.0 Å off the site.", "The defect's own relaxation in HSE06 gained 0.02 eV at +2, 0.02 eV at +1 and 0.01 eV at 0.", "At a charge of +2 the defect can capture an electron from the conduction-band bottom, which frees 1.16 eV. The atoms then move, by 5.3 amu^½ Å in mass-weighted distance, and give 0.46 eV to phonons, so the emission peaks at 0.70 eV. Of that relaxation, 0.09 eV is the correction for the cell's size, mostly for the ions' polarisation beyond it. The motion and its forces are only those within the cell. By the forces that set off that motion, the phonons' mean energy is 30 meV, and so the Huang–Rhys factor is 15. That makes the band 0.27 eV wide at half its height in the cold, and 0.38 eV at 300 K. The two states' parabolas cross 0.27 eV up, which is the classical barrier to capture without light. Any error in HSE06's gap passes into these energies. Stiff modes rule the phonons' mean energy, so the Huang–Rhys factor is a lower bound. This hybrid's light, as it's calculated here, wasn't checked against measurement."], "on DD-RSH-CAM": ["Our DFT code then relaxed the perfect cell and three of the defect's structures in DD-RSH-CAM, on the same lattice but without dispersion forces. The perfect cell's atoms hardly moved. The valence-band top and the gap of 2.81 eV are DD-RSH-CAM's by our DFT code for the crystal's own cell, whose atoms were relaxed likewise, but on a k-mesh and with its symmetry kept. That hardly changed the gap. DD-RSH-CAM's share of exact exchange falls from 100% at short range to 18% at long range, which is the inverse of the crystal's electronic permittivity, and is half way between at 0.4 Å.", "At each structure's end our DFT code searched for a lower electronic state, with the net spin free. The atoms were held in that search, so it can miss a state that is lower only once they have moved. For the states that count it found none more than 0.03 eV lower.", "With r²SCAN+rVV10, VASP also relaxed the states that are stable or nearly so in a larger supercell, of 96 atoms whose images lie 13.5 Å apart, and corrected them likewise. That changed their energies by +0.03 eV at +2, −0.10 eV at +1 and −0.03 eV at 0. DD-RSH-CAM wasn't run in that cell, and its energies at those charges are given the same changes. A still larger cell might move a level by up to as much again, either way. Any other charge takes the change of the nearest one that was repeated.", "No negative state was found to be stable in the gap.", "Counting from the valence-band top, the study from r²SCAN+rVV10's energies, in HSE06's gap of 2.2 eV, has (+2/+1) at 0.94 eV; (+1/0) at 2.00 eV.", "At a charge of +2, it has 3 S at 1.71 to 1.73 Å, where Cd had 4 S at 2.53 Å (of which 1 S is now 3.35 Å away), and lies 1.0 Å off the site, and 2 S atoms have moved 0.7 to 0.9 Å towards the defect's site. At a charge of +1, with one unpaired electron and 50% of the atoms' spin on one C, it has 3 S at 1.76 Å, where Cd had 4 S at 2.53 Å (of which 1 S is now 3.32 Å away), and lies 0.9 Å off the site, and 3 S atoms have moved 0.5 to 0.7 Å towards the defect's site. At a charge of 0, it has 3 S at 1.76 Å, where Cd had 4 S at 2.53 Å (of which 1 S is now 3.44 Å away), and lies 1.0 Å off the site.", "The defect's own relaxation in DD-RSH-CAM gained 0.02 eV at +2, 0.02 eV at +1 and 0.01 eV at 0.", "The atoms then move, by 5.3 amu^½ Å in mass-weighted distance, and give 0.48 eV to phonons, so the emission peaks at 0.95 eV. Of that relaxation, 0.09 eV is the correction for the cell's size, mostly for the ions' polarisation beyond it. The motion and its forces are only those within the cell. By the forces that set off that motion, the phonons' mean energy is 29 meV, and so the Huang–Rhys factor is 17. That makes the band 0.28 eV wide at half its height in the cold, and 0.39 eV at 300 K. The two states' parabolas cross 0.47 eV up, which is the classical barrier to capture without light. Any error in DD-RSH-CAM's gap passes into these energies. Stiff modes rule the phonons' mean energy, so the Huang–Rhys factor is a lower bound. This hybrid's light, as it's calculated here, wasn't checked against measurement."]}, "run_times": ["HSE06 single point, with a search for lower states, in our DFT code (48 atoms): 13 s on one H100.", "HSE06 relaxation, with a search for lower states, in our DFT code (48 atoms): 13 s on one H200.", "HSE06 band edges of the host in our DFT code (4 atoms): 8 s on 16 vCPUs (AMD EPYC).", "HSE06 relaxation of the host's own cell in our DFT code (4 atoms): 7 s on 8 vCPUs (AMD EPYC).", "HSE06 relaxation, with a search for lower states, in our DFT code, 3 runs (48 atoms): 297 to 754 s each on 8 vCPUs (AMD EPYC, Intel Xeon).", "DD-RSH-CAM single point, with a search for lower states, in our DFT code (48 atoms): 29 s on one H100.", "DD-RSH-CAM relaxation, with a search for lower states, in our DFT code (48 atoms): 11 s on one H200.", "DD-RSH-CAM band edges of the host in our DFT code (4 atoms): 9 s on 16 vCPUs (AMD EPYC).", "DD-RSH-CAM relaxation of the host's own cell in our DFT code (4 atoms): 24 s on 8 vCPUs (Intel Xeon).", "DD-RSH-CAM relaxation, with a search for lower states, in our DFT code, 3 runs (48 atoms): 705 to 1,098 s each on 8 vCPUs (Intel Xeon).", "HSE06 single point, with a search for lower states, in our DFT code (48 atoms): 266 s on 8 vCPUs (Intel Xeon).", "DD-RSH-CAM single point, with a search for lower states, in our DFT code (48 atoms): 351 s on 8 vCPUs (AMD EPYC).", "HSE06 single point of a reference in our DFT code, 2 runs (2 to 4 atoms): 16 to 35 s each on 8 vCPUs (AMD EPYC).", "r²SCAN+rVV10 single point, with a search for lower states, in our DFT code, 4 runs (48 atoms): 30 to 74 s each on 8 vCPUs (AMD EPYC, Intel Xeon).", "r²SCAN+rVV10 single point of a reference in our DFT code, 2 runs (2 to 4 atoms): 4 s each on 8 vCPUs (AMD EPYC).", "G₀W₀ of the host in our DFT code (4 atoms): 8 s on 16 vCPUs (AMD EPYC).", "G₀W₀ of a doped supercell in our DFT code, 2 runs (48 atoms): 105 to 196 s each on 16 vCPUs (AMD EPYC, Intel Xeon)."]}